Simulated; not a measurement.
{"formula": "Y3ONS2", "space_group": "C2/m", "property": "doping limits", "method": {"name": "r²SCAN supercells of the charged native defects, at one k-point, corrected for their size, and set against HSE06's band edges", "program": "VASP 6.6.1, with our DFT code for the band edges and the permittivity, and pydefect 0.10.1 for the correction", "known_error": "Where two crystals' limits differed by 0.75 eV or more, the one with the lower value had reached the higher measured carrier density in 26 of 26 p-type pairs, mostly against three oxides, and 36 of 47 n-type ones, and in wide gaps the limits can be too hopeful by 0.7 eV or more."}, "notes": ["The limits are from vacancies of Y, O, N and S; interstitial Y, O, N and S; the antisites O on N, O on Y, N on Y, S on N, S on Y, Y on O, Y on N, Y on S, N on O and N on S. Net charges are in brackets, with any spin. With its electrons paired, each is taken at its usual charges, or, if it has none, at growing charges of both signs, up to one that is too great for it, and beyond 4 only as far as its ions' full charges lead. Unpaired electrons are tried where one of those states has a level for them. A listed state needn't be the defect's stable one anywhere in the gap, and at a high charge may include carriers that the host traps beside it. The supercell has 56 atoms, and its images lie 9.5 Å apart. There, at one mean-value k-point, away from Γ, VASP relaxed 217 defect structures with PBEsol, and then, with r²SCAN, each defect's best at each charge that it held. A relaxation stops, often at its first step in the second functional, once it is predicted to gain under 4 meV more in the first or 8 meV in the second, and that gain is counted. One that runs out of steps may have up to 50 meV left. The size correction (after Kumagai and Oba) uses a static permittivity of 12.4 to 14.9 by axis.", "A limit is the Fermi level at which the first of these native defects costs nothing, and says nothing of whether a dopant dissolves or is shallow.", "The remaining notes are on the crystal's structure and ground state.", "The gap in r²SCAN is typically 20 to 30% too narrow, by our tests."], "caution": "Some of these results are doubtful; see the notes after them.", "structure": {"cell": {"a": 15.134, "b": 3.825, "c": 9.522, "beta": 99.54}, "sites": [["Y", "4i", 0.0524, 0, 0.2625], ["Y", "4i", 0.1967, 0, 0.672], ["Y", "4i", 0.3895, 0, 0.0555], ["O", "4i", 0.4599, 0, 0.8613], ["N", "4i", 0.0951, 0, 0.8055], ["S", "4i", 0.2152, 0, 0.1519], ["S", "4i", 0.3648, 0, 0.5302]], "relaxed_in": "r²SCAN", "starting_structure": "a calculated one, made by putting other elements into a structure from the Materials Project or the Crystallography Open Database and relaxing it with the learned potential PET-OMat"}, "values": {"host_band_gap_eV": 3.24, "p_type_limit_above_valence_band_eV": 1.88, "n_type_limit_below_conduction_band_eV": 0.02, "growth_for_these_limits": "the best for each doping"}, "ground_state": {"method": "r²SCAN", "program": "our DFT code", "energy_above_hull_meV_per_atom": 7, "magnetic_order": "none"}, "notes_on_the_results": {"notes": ["Aligned by the mean electrostatic potential, HSE06's valence-band top lies 0.49 eV below r²SCAN's, and its conduction-band bottom 0.16 eV above r²SCAN's, whose gap is 2.59 eV with the supercell's settings. The chemical potentials are bounded by the crystal's competing phases, calculated in our DFT code with r²SCAN at 0 K, and by N₂ and O₂ at 1000 K and 1 bar, with free energies from CODATA and the NIST-JANAF tables. Any lower form of its own formula is ignored. These energies put the crystal 7 meV per atom above its competing phases of other formulas, which is within the functional's error, so it is taken as level with them, which narrows the chemical potentials' range or fixes them.", "p-type limit: 1.88 eV, counted from the valence-band top into the gap. With the Fermi level there, O on N (+) costs nothing. This is with chemical potentials, counted from the elements at 0 K, of −2.89 eV for Y, −4.81 eV for O, −1.03 eV for N and −2.18 eV for S, in equilibrium with N₂ gas at 1000 K and 1 bar, solid Y₄N₂S₃ from the Materials Project, solid Y₂O₂S from the Materials Project and solid YN from the Materials Project.", "In that growth, with the Fermi level at the valence-band top, the formation energies, in the order in which the donors would pin it, are −1.88 eV for O on N (+), −2.86 eV for the O vacancy (2+), −2.93 eV for the N vacancy (3+), −0.91 eV for S on N (+), −0.89 eV for the O vacancy (+, spin 1/2), −1.77 eV for the N vacancy (2+, spin 1/2), −1.37 eV for the S vacancy (2+), −1.78 eV for interstitial Y (3+), −1.89 eV for Y on O (5+), −0.95 eV for Y on S (4+, spin 1/2), −1.06 eV for Y on S (5+), −0.28 eV for interstitial N (3+), −0.17 eV for interstitial Y (2+, spin 1/2), −0.19 eV for Y on O (4+, spin 1/2), −0.01 eV for interstitial N (2+, spin 1/2), 0.21 eV for Y on S (3+), 0.15 eV for the S vacancy (+, spin 1/2), 0.86 eV for Y on N (5+, spin 1/2), 0.26 eV for the N vacancy (+), 1.94 eV for Y on N (4+), 1.00 eV for interstitial N (+), 3.42 eV for S on Y (3+), 2.39 eV for Y on S (2+, spin 1/2), 3.71 eV for Y on N (3+, spin 1/2), 3.59 eV for N on Y (2+), 4.25 eV for Y on O (2+, spin 1/2), 4.27 eV for S on Y (2+, spin 1/2), 6.29 eV for Y on N (2+, spin 1), 4.76 eV for S on Y (+), 4.84 eV for Y on S (+, spin 1), 5.59 eV for N on Y (+, spin 1/2), 6.86 eV for Y on O (+) and 8.53 eV for O on Y (+). For Y on O (3+) and Y on N (6+) there is only a rough estimate from PBEsol, by which each would pin the Fermi level later. O on N (+) has 4 Y at 2.20 to 2.38 Å, where N had 4 Y at 2.15 to 2.32 Å.", "n-type limit: 0.02 eV, counted from the conduction-band bottom into the gap. With the Fermi level there, N on O (−) costs nothing. The mean of this limit and that from DD-RSH-CAM's edge is too near zero to tell whether n-type doping is hindered. This is with chemical potentials, counted from the elements at 0 K, of −1.42 eV for Y, −5.79 eV for O, −2.50 eV for N and −3.16 eV for S, in equilibrium with solid Y₄N₂S₃ from the Materials Project, solid Y₂O₂S from the Materials Project, solid YN from the Materials Project and solid Y₅S₆ from Alexandria. The limit depends on how stable solid Y₅S₆ really is, for which only a predicted structure was used.", "In that growth, with the Fermi level at the conduction-band bottom, the formation energies, in the order in which the acceptors would pin it, are −0.02 eV for N on O (−), 1.11 eV for interstitial O (2−), 0.61 eV for N on S (−), 1.36 eV for interstitial S (2−), 2.07 eV for the Y vacancy (3−), 2.34 eV for interstitial N (3−), 2.65 eV for interstitial N (2−, spin 1/2), 7.67 eV for O on Y (5−), 6.15 eV for N on Y (4−), 4.68 eV for S on Y (3−), 3.45 eV for the Y vacancy (2−, spin 1/2), 7.30 eV for O on Y (4−, spin 1/2), 5.67 eV for N on Y (3−, spin 1/2), 6.22 eV for O on Y (3−), 5.52 eV for Y on S (2−, spin 3/2), 2.80 eV for interstitial N (−), 5.65 eV for S on Y (2−, spin 1/2), 5.78 eV for N on Y (2−, spin 1), 2.91 eV for interstitial S (−, spin 1/2), 8.87 eV for Y on O (3−), 3.28 eV for interstitial O (−, spin 1/2), 7.23 eV for O on Y (2−, spin 1/2), 5.31 eV for Y on S (−, spin 1), 6.56 eV for N on Y (−, spin 1/2), 6.92 eV for S on Y (−), 7.78 eV for Y on O (−), 8.70 eV for Y on N (−, spin 1/2) and 8.86 eV for O on Y (−, spin 1). Where a defect costs more at a greater charge, by these energies it never takes that charge with the Fermi level in the gap. N on O (−) has 4 Y at 2.19 to 2.24 Å and 1 O at 2.77 Å, where O had 4 Y at 2.24 to 2.29 Å and 1 O at 2.72 Å.", "HSE06 often falls short in a gap this wide. DD-RSH-CAM, a hybrid whose exact exchange follows the crystal's screening in r²SCAN, puts the band edges 3.8 eV apart, by our DFT code and without spin–orbit coupling. In oxides that is often 0.5 eV or more too wide. With its edges in place of HSE06's, the same defects would give a p-type limit of 2.21 eV and an n-type limit of 0.26 eV. In our tests on four oxides and nitrides, published n-type limits lay within about 0.2 eV of DD-RSH-CAM's, and three p-type ones between the two hybrids'.", "O on Y (3+), O on Y (2+), N on Y (4+) and N on Y (3+) are left out, since each doesn't hold that charge here, and takes electrons from the valence band or from distant atoms. Y on N (+), the N vacancy (3−), the N vacancy (−), the N vacancy (2−), the S vacancy (2−), the S vacancy (−), N on Y (6−), N on Y (5−), S on Y (5−), S on Y (4−), Y on O (2−), Y on N (2−), Y on N (4−), Y on N (3−) and Y on S (3−) are left out, since each doesn't hold that charge here, and gives electrons to the conduction band or to distant atoms. Whether a defect holds a charge was tested only in PBEsol or r²SCAN, so a state that is left out might be held with the Fermi level between r²SCAN's band edge and HSE06's. The n-type limit lies beyond r²SCAN's own band edge, so such a state could pin the Fermi level sooner. One of the runs for O on Y (+) gave no usable energy, so a cheaper form may have been missed. A hole or an electron in a wide orbital that is made of a band's own states is taken to move with that band's edge from r²SCAN to HSE06. The formation energies above include that change, which is 0.16 eV for Y on N (2+, spin 1), 0.31 eV for Y on O (−), 0.94 eV for Y on O (3−), 0.16 eV for Y on N (−, spin 1/2) and 0.16 eV for Y on S (2−, spin 3/2)."]}, "run_times": {"this_property": ["Our DFT code, r²SCAN single point (14 atoms, 36 k-points): 8 s on 4 vCPUs (AMD EPYC).", "Our DFT code, HSE06 single point with band energies (14 atoms, 36 k-points, bands at 3 k-points): 80 s on 16 vCPUs (AMD EPYC).", "Our DFT code, r²SCAN single point with band energies (14 atoms, 81 k-points, bands at 4 k-points): 13 s on 4 vCPUs (AMD EPYC).", "Our DFT code, r²SCAN DFPT Γ-point phonons, permittivity and Born charges with their ground state (14 atoms, 60 k-points, further k-points of its own for the field's response): 60 s on 16 vCPUs (AMD EPYC).", "pydefect, finite-size charge corrections, 285 runs: 2 to 4 s each on 4 vCPUs, summing to 12 min.", "Our DFT code, r²SCAN DFPT permittivity and Born charges with their ground state (14 atoms, 60 k-points, further k-points of its own for the field's response): 26 s on 16 vCPUs (Intel Xeon).", "Our DFT code, RPA@r²SCAN dielectric matrix at one q-point with its ground state (14 atoms, 3 k-points, 1,134 empty bands, 150 eV screening cutoff): 13 s on 16 vCPUs (AMD EPYC).", "Our DFT code, DD-RSH-CAM single point (14 atoms, 36 k-points): 79 s on 16 vCPUs (AMD EPYC).", "Our DFT code, DD-RSH-CAM's screened stand-in single point with band energies (14 atoms, 36 k-points, bands at 3 k-points): 68 s on 16 vCPUs (AMD EPYC).", "Its runs, timed or not, include those on the perfect crystal, and any on an element, but not those behind its hull of competing phases."]}}